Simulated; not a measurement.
{"formula": "BaB2O4", "space_group": "R3c", "property": "infrared spectrum", "method": {"name": "r²SCAN, from the harmonic vibrations at Γ and the Born charges", "program": "dft", "known_error": "In our tests of r²SCAN on 200 measured infrared and Raman lines of 41 crystals, half of the frequencies were within 1.6% and nine in ten within 7%, soft ones worst, but no intensity was compared with a measurement."}, "notes": ["By symmetry, the optical modes are 20A1 + 41E, seen in both Raman and infrared spectra; and 21A2, seen in neither.", "Only a few kinds of bond are examined in naming a mode's motion, so it may also stretch others.", "The lines are at their harmonic, transverse frequencies. Stability away from Γ wasn't calculated. Intensities are areas, averaged over directions and for a mole of the formula as it's written. A relative one has the largest as 100, and is null where symmetry forbids the line. Brackets give the direction of the field that is absorbed. Only the main shares of the kinetic energy are given.", "The remaining notes are on the crystal's structure and ground state.", "A real form can lie above another if it is made at high pressure or temperature. DFT can also misrank two forms, as r²SCAN puts rutile above anatase, and hcp Co above bcc.", "The gap in r²SCAN is typically 20 to 30% too narrow, by our tests."], "values": {"infrared_active_lines": 61, "strongest_line_cm-1": 1258, "its_intensity_km_per_mol": 1734, "total_intensity_km_per_mol": 5316, "highest_polar_longitudinal_frequency_cm-1": 1548, "lines": [{"frequency_cm-1": 55, "symmetry": "E (⊥ c)", "relative_intensity": 0, "raman_active": true, "kinetic_energy": "O 62%, Ba 30%"}, {"frequency_cm-1": 66, "symmetry": "A2", "relative_intensity": null, "raman_active": false, "kinetic_energy": "Ba 94%"}, {"frequency_cm-1": 69, "symmetry": "E (⊥ c)", "relative_intensity": 0, "raman_active": true, "kinetic_energy": "Ba 59%, O 32%"}, {"frequency_cm-1": 71, "symmetry": "A1 (∥ c)", "relative_intensity": 0, "raman_active": true, "kinetic_energy": "Ba 67%, O 27%"}, {"frequency_cm-1": 81, "symmetry": "E (⊥ c)", "relative_intensity": 0, "raman_active": true, "kinetic_energy": "Ba 60%, O 37%"}, {"frequency_cm-1": 82, "symmetry": "A1 (∥ c)", "relative_intensity": 2, "raman_active": true, "kinetic_energy": "Ba 49%, O 39%"}, {"frequency_cm-1": 85, "symmetry": "E (⊥ c)", "relative_intensity": 0, "raman_active": true, "kinetic_energy": "Ba 78%, O 19%"}, {"frequency_cm-1": 95, "symmetry": "E (⊥ c)", "relative_intensity": 0, "raman_active": true, "kinetic_energy": "Ba 79%, O 16%"}, {"frequency_cm-1": 98, "symmetry": "A2", "relative_intensity": null, "raman_active": false, "kinetic_energy": "O 67%, Ba 18%, B 15%"}, {"frequency_cm-1": 99, "symmetry": "A1 (∥ c)", "relative_intensity": 0, "raman_active": true, "kinetic_energy": "Ba 82%"}, {"frequency_cm-1": 111, "symmetry": "E (⊥ c)", "relative_intensity": 0, "raman_active": true, "kinetic_energy": "Ba 90%"}, {"frequency_cm-1": 112, "symmetry": "A2", "relative_intensity": null, "raman_active": false, "kinetic_energy": "Ba 78%, O 16%"}, {"frequency_cm-1": 117, "symmetry": "A2", "relative_intensity": null, "raman_active": false, "kinetic_energy": "Ba 59%, O 29%"}, {"frequency_cm-1": 119, "symmetry": "A1 (∥ c)", "relative_intensity": 0, "raman_active": true, "kinetic_energy": "O 71%, Ba 17%", "motion": "turns B₃O₆ groups"}, {"frequency_cm-1": 120, "symmetry": "E (⊥ c)", "relative_intensity": 0, "raman_active": true, "kinetic_energy": "O 70%, Ba 16%"}, {"frequency_cm-1": 127, "symmetry": "A2", "relative_intensity": null, "raman_active": false, "kinetic_energy": "O 63%, B 19%, Ba 17%"}, {"frequency_cm-1": 138, "symmetry": "E (⊥ c)", "relative_intensity": 0, "raman_active": true, "kinetic_energy": "O 87%"}, {"frequency_cm-1": 139, "symmetry": "A1 (∥ c)", "relative_intensity": 0, "raman_active": true, "kinetic_energy": "O 79%"}, {"frequency_cm-1": 141, "symmetry": "E (⊥ c)", "relative_intensity": 0, "raman_active": true, "kinetic_energy": "O 67%, Ba 17%, B 16%", "motion": "shifts B₃O₆ groups"}, {"frequency_cm-1": 146, "symmetry": "E (⊥ c)", "relative_intensity": 0, "raman_active": true, "kinetic_energy": "O 53%, Ba 32%"}, {"frequency_cm-1": 148, "symmetry": "A2", "relative_intensity": null, "raman_active": false, "kinetic_energy": "O 60%, Ba 27%"}, {"frequency_cm-1": 149, "symmetry": "E (⊥ c)", "relative_intensity": 0, "raman_active": true, "kinetic_energy": "O 83%"}, {"frequency_cm-1": 158, "symmetry": "E (⊥ c)", "relative_intensity": 15, "raman_active": true, "kinetic_energy": "O 55%, Ba 33%"}, {"frequency_cm-1": 170, "symmetry": "A1 (∥ c)", "relative_intensity": 0, "raman_active": true, "kinetic_energy": "O 75%, B 19%"}, {"frequency_cm-1": 175, "symmetry": "A2", "relative_intensity": null, "raman_active": false, "kinetic_energy": "O 88%", "motion": "turns B₃O₆ groups"}, {"frequency_cm-1": 180, "symmetry": "E (⊥ c)", "relative_intensity": 0, "raman_active": true, "kinetic_energy": "O 76%"}, {"frequency_cm-1": 187, "symmetry": "E (⊥ c)", "relative_intensity": 1, "raman_active": true, "kinetic_energy": "O 87%"}, {"frequency_cm-1": 197, "symmetry": "A1 (∥ c)", "relative_intensity": 6, "raman_active": true, "kinetic_energy": "O 88%"}, {"frequency_cm-1": 203, "symmetry": "E (⊥ c)", "relative_intensity": 1, "raman_active": true, "kinetic_energy": "O 86%"}, {"frequency_cm-1": 218, "symmetry": "A2", "relative_intensity": null, "raman_active": false, "kinetic_energy": "O 94%", "motion": "bends B₃O₆ groups"}, {"frequency_cm-1": 244, "symmetry": "A2", "relative_intensity": null, "raman_active": false, "kinetic_energy": "O 95%", "motion": "bends B₃O₆ groups"}, {"frequency_cm-1": 246, "symmetry": "E (⊥ c)", "relative_intensity": 0, "raman_active": true, "kinetic_energy": "O 88%"}, {"frequency_cm-1": 256, "symmetry": "E (⊥ c)", "relative_intensity": 0, "raman_active": true, "kinetic_energy": "O 90%"}, {"frequency_cm-1": 261, "symmetry": "A1 (∥ c)", "relative_intensity": 0, "raman_active": true, "kinetic_energy": "O 97%", "motion": "bends B₃O₆ groups"}, {"frequency_cm-1": 375, "symmetry": "E (⊥ c)", "relative_intensity": 1, "raman_active": true, "kinetic_energy": "O 96%", "motion": "bends B₃O₆ groups"}, {"frequency_cm-1": 378, "symmetry": "E (⊥ c)", "relative_intensity": 0, "raman_active": true, "kinetic_energy": "O 97%", "motion": "bends B₃O₆ groups"}, {"frequency_cm-1": 385, "symmetry": "E (⊥ c)", "relative_intensity": 1, "raman_active": true, "kinetic_energy": "O 97%", "motion": "bends B₃O₆ groups"}, {"frequency_cm-1": 397, "symmetry": "E (⊥ c)", "relative_intensity": 0, "raman_active": true, "kinetic_energy": "O 97%", "motion": "bends B₃O₆ groups"}, {"frequency_cm-1": 478, "symmetry": "E (⊥ c)", "relative_intensity": 0, "raman_active": true, "kinetic_energy": "O 80%, B 20%", "motion": "bends B₃O₆ groups"}, {"frequency_cm-1": 481, "symmetry": "E (⊥ c)", "relative_intensity": 0, "raman_active": true, "kinetic_energy": "O 80%, B 20%", "motion": "bends B₃O₆ groups"}, {"frequency_cm-1": 487, "symmetry": "E (⊥ c)", "relative_intensity": 0, "raman_active": true, "kinetic_energy": "O 80%, B 20%", "motion": "bends B₃O₆ groups"}, {"frequency_cm-1": 491, "symmetry": "E (⊥ c)", "relative_intensity": 0, "raman_active": true, "kinetic_energy": "O 79%, B 20%", "motion": "bends B₃O₆ groups"}, {"frequency_cm-1": 598, "symmetry": "A2", "relative_intensity": null, "raman_active": false, "kinetic_energy": "O 66%, B 34%", "motion": "bends B₃O₆ groups"}, {"frequency_cm-1": 599, "symmetry": "A1 (∥ c)", "relative_intensity": 0, "raman_active": true, "kinetic_energy": "O 65%, B 35%", "motion": "bends B₃O₆ groups"}, {"frequency_cm-1": 600, "symmetry": "A1 (∥ c)", "relative_intensity": 0, "raman_active": true, "kinetic_energy": "O 66%, B 34%", "motion": "bends B₃O₆ groups"}, {"frequency_cm-1": 606, "symmetry": "A2", "relative_intensity": null, "raman_active": false, "kinetic_energy": "O 67%, B 33%", "motion": "bends B₃O₆ groups"}, {"frequency_cm-1": 618, "symmetry": "A1 (∥ c)", "relative_intensity": 0, "raman_active": true, "kinetic_energy": "O 73%, B 27%", "motion": "bends B₃O₆ groups"}, {"frequency_cm-1": 623, "symmetry": "A2", "relative_intensity": null, "raman_active": false, "kinetic_energy": "O 72%, B 28%", "motion": "bends B₃O₆ groups"}, {"frequency_cm-1": 635, "symmetry": "A2", "relative_intensity": null, "raman_active": false, "kinetic_energy": "O 74%, B 26%", "motion": "bends B₃O₆ groups"}, {"frequency_cm-1": 635, "symmetry": "A1 (∥ c)", "relative_intensity": 0, "raman_active": true, "kinetic_energy": "O 74%, B 26%", "motion": "bends B₃O₆ groups"}, {"frequency_cm-1": 668, "symmetry": "E (⊥ c)", "relative_intensity": 0, "raman_active": true, "kinetic_energy": "B 86%", "motion": "bends B₃O₆ groups"}, {"frequency_cm-1": 692, "symmetry": "A1 (∥ c)", "relative_intensity": 15, "raman_active": true, "kinetic_energy": "B 73%, O 27%", "motion": "bends B₃O₆ groups"}, {"frequency_cm-1": 693, "symmetry": "E (⊥ c)", "relative_intensity": 0, "raman_active": true, "kinetic_energy": "B 85%, O 15%", "motion": "bends B₃O₆ groups"}, {"frequency_cm-1": 696, "symmetry": "E (⊥ c)", "relative_intensity": 0, "raman_active": true, "kinetic_energy": "B 85%, O 15%", "motion": "bends B₃O₆ groups"}, {"frequency_cm-1": 717, "symmetry": "E (⊥ c)", "relative_intensity": 0, "raman_active": true, "kinetic_energy": "B 84%, O 16%", "motion": "bends B₃O₆ groups"}, {"frequency_cm-1": 731, "symmetry": "A2", "relative_intensity": null, "raman_active": false, "kinetic_energy": "B 72%, O 28%", "motion": "bends B₃O₆ groups"}, {"frequency_cm-1": 737, "symmetry": "A2", "relative_intensity": null, "raman_active": false, "kinetic_energy": "B 71%, O 29%", "motion": "bends B₃O₆ groups"}, {"frequency_cm-1": 757, "symmetry": "A1 (∥ c)", "relative_intensity": 0, "raman_active": true, "kinetic_energy": "B 72%, O 28%", "motion": "bends B₃O₆ groups"}, {"frequency_cm-1": 783, "symmetry": "A1 (∥ c)", "relative_intensity": 0, "raman_active": true, "kinetic_energy": "O 99%"}, {"frequency_cm-1": 785, "symmetry": "A2", "relative_intensity": null, "raman_active": false, "kinetic_energy": "O 99%"}, {"frequency_cm-1": 790, "symmetry": "A1 (∥ c)", "relative_intensity": 0, "raman_active": true, "kinetic_energy": "O 99%"}, {"frequency_cm-1": 791, "symmetry": "A2", "relative_intensity": null, "raman_active": false, "kinetic_energy": "O 99%"}, {"frequency_cm-1": 961, "symmetry": "E (⊥ c)", "relative_intensity": 1, "raman_active": true, "kinetic_energy": "O 84%, B 16%", "motion": "stretches B–O"}, {"frequency_cm-1": 962, "symmetry": "E (⊥ c)", "relative_intensity": 0, "raman_active": true, "kinetic_energy": "O 85%", "motion": "stretches B–O"}, {"frequency_cm-1": 972, "symmetry": "E (⊥ c)", "relative_intensity": 3, "raman_active": true, "kinetic_energy": "O 85%", "motion": "stretches B–O"}, {"frequency_cm-1": 974, "symmetry": "E (⊥ c)", "relative_intensity": 0, "raman_active": true, "kinetic_energy": "O 86%", "motion": "stretches B–O"}, {"frequency_cm-1": 1095, "symmetry": "A2", "relative_intensity": null, "raman_active": false, "kinetic_energy": "B 51%, O 49%", "motion": "stretches B–O antisymmetrically"}, {"frequency_cm-1": 1095, "symmetry": "A1 (∥ c)", "relative_intensity": 0, "raman_active": true, "kinetic_energy": "B 51%, O 49%", "motion": "stretches B–O antisymmetrically"}, {"frequency_cm-1": 1118, "symmetry": "A2", "relative_intensity": null, "raman_active": false, "kinetic_energy": "B 51%, O 49%", "motion": "stretches B–O antisymmetrically"}, {"frequency_cm-1": 1118, "symmetry": "A1 (∥ c)", "relative_intensity": 0, "raman_active": true, "kinetic_energy": "B 51%, O 49%", "motion": "stretches B–O antisymmetrically"}, {"frequency_cm-1": 1214, "symmetry": "E (⊥ c)", "relative_intensity": 7, "raman_active": true, "kinetic_energy": "B 65%, O 35%", "motion": "stretches B–O"}, {"frequency_cm-1": 1234, "symmetry": "E (⊥ c)", "relative_intensity": 1, "raman_active": true, "kinetic_energy": "B 66%, O 34%", "motion": "stretches B–O"}, {"frequency_cm-1": 1254, "symmetry": "E (⊥ c)", "relative_intensity": 20, "raman_active": true, "kinetic_energy": "B 66%, O 34%", "motion": "stretches B–O"}, {"frequency_cm-1": 1258, "symmetry": "E (⊥ c)", "relative_intensity": 100, "raman_active": true, "kinetic_energy": "B 67%, O 33%", "motion": "stretches B–O"}, {"frequency_cm-1": 1410, "symmetry": "E (⊥ c)", "relative_intensity": 5, "raman_active": true, "kinetic_energy": "B 71%, O 29%", "motion": "stretches B–O"}, {"frequency_cm-1": 1425, "symmetry": "E (⊥ c)", "relative_intensity": 75, "raman_active": true, "kinetic_energy": "B 72%, O 28%", "motion": "stretches B–O"}, {"frequency_cm-1": 1430, "symmetry": "E (⊥ c)", "relative_intensity": 6, "raman_active": true, "kinetic_energy": "B 72%, O 28%", "motion": "stretches B–O"}, {"frequency_cm-1": 1442, "symmetry": "E (⊥ c)", "relative_intensity": 38, "raman_active": true, "kinetic_energy": "B 71%, O 29%", "motion": "stretches B–O"}, {"frequency_cm-1": 1502, "symmetry": "A1 (∥ c)", "relative_intensity": 0, "raman_active": true, "kinetic_energy": "B 74%, O 26%", "motion": "stretches B–O"}, {"frequency_cm-1": 1525, "symmetry": "A2", "relative_intensity": null, "raman_active": false, "kinetic_energy": "B 74%, O 26%", "motion": "stretches B–O"}, {"frequency_cm-1": 1539, "symmetry": "A2", "relative_intensity": null, "raman_active": false, "kinetic_energy": "B 74%, O 26%", "motion": "stretches B–O"}, {"frequency_cm-1": 1548, "symmetry": "A1 (∥ c)", "relative_intensity": 0, "raman_active": true, "kinetic_energy": "B 75%, O 25%", "motion": "stretches B–O"}]}, "structure": {"cell": {"a": 12.57, "c": 12.701}, "sites": [["Ba", "18b", 0.0032, 0.3601, 0], ["B", "18b", 0.1232, 0.0221, 0.1382], ["B", "18b", 0.1296, 0.0426, 0.8761], ["O", "18b", 0.0218, 0.1186, 0.6357], ["O", "18b", 0.0413, 0.1241, 0.3782], ["O", "18b", 0.1417, 0.4288, 0.8116], ["O", "18b", 0.1696, 0.4177, 0.5374]], "relaxed_in": "r²SCAN", "starting_structure": "a measured one from the Crystallography Open Database"}, "ground_state": {"method": "r²SCAN", "program": "dft", "energy_above_hull_meV_per_atom": 8, "magnetic_order": "none"}, "notes_on_the_results": {"notes": ["The Born charges, as means over directions and each element's atoms, are 2.66 for Ba, 2.04 for B and −1.68 for O. A line's dipole needn't follow from the mean Born charges, since their principal values run from 0.77 to 3.11 for B and from −2.67 to −0.64 for O.", "The remaining notes are on the crystal's structure and ground state.", "The crystal lies 8 meV per atom above another structure of this formula, one from our own calculations in space group P2_1/c."]}, "run_times": {"this_property": ["r²SCAN DFPT Γ-point phonons, permittivity and Born charges with their ground state (42 atoms, 3×3×3 k-mesh, further k-points of its own for the field's response): 3.2 min on 16 vCPUs (AMD EPYC)."]}}